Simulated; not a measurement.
{"formula": "YbFe2Si2", "space_group": "I4/mmm", "property": "orbital make-up of the electronic states", "method": {"name": "r²SCAN, with Löwdin's projections of the states", "program": "our DFT code", "known_error": "In our tests on 61 crystals, our DFT code and VASP agreed within 0.05 eV on a centre and 1 point on a share nine times in ten, but another choice of orbitals often changes a share by 10 to 60% of itself, and typically moves a centre by 0.1 eV, or by 0.3 for an early metal's d and 0.7 for a metal's p."}, "notes": ["Our DFT code projects the states on free atoms' orbitals, made orthogonal by Löwdin's method, and our own script averages over energy, so counts and shares are approximate.", "A shell's centre is the mean energy of the middle 80% of its filled states, over all its element's atoms, and its marks are the means around their 10% and 90% points. Its count includes its share of the bonds, so a formally empty shell has one too.", "Energies are from the Fermi level, and states are counted down to −12 eV, or −17 for Yb 5d and Si 3p. A shell may have gaps between its marks, so its centre is a mean and needn't be a level. Weight in a distant band can pull a mark far out, and the centre too.", "Densities of states are of both spins, and are converged to about 5%, except beside narrow peaks and in dips. Those at the Fermi level are averaged over about 0.1 eV, so beside a steep edge they take in its tail.", "The rest of the states lies in shells that aren't named, such as most elements' outer s, or in no orbital, as between the atoms. Most metals' empty p shells aren't projected on, so their neighbours' counts and shares take in part of that weight.", "The d shell of Yb is wide enough to take in part of the neighbours' states, so its weight in the filled states and at the Fermi level can be too high.", "These states are calculated without spin–orbit coupling, which would split Yb 4f.", "The remaining notes are on the crystal's structure and ground state.", "r²SCAN binds trivalent Yb too weakly, by about 0.6 eV for each Yb atom beyond its usual error, and divalent YbCl₂ by 0.4, in our tests against measurement. It also puts Yb's filled 4f levels too high, which narrows the gap of a compound of divalent Yb or closes it.", "r²SCAN can give a metal moments that are too large, or that the real one lacks, and can choose the wrong order."], "caution": "The crystal's structure or ground state is in some doubt; see the notes after the results.", "structure": {"cell": {"a": 3.824, "c": 10.453}, "sites": [["Yb", "2a", 0, 0, 0], ["Fe", "4d", 0, 0.5, 0.25], ["Si", "4e", 0, 0, 0.3861]], "relaxed_in": "r²SCAN", "starting_structure": "a calculated one from the Materials Project"}, "values": {"filled_shells": {"Yb 5d": {"electrons_per_atom": 2.3, "centre_eV": -3.87, "lower_mark_eV": -9.2, "upper_mark_eV": -0.5}, "Yb 4f": {"electrons_per_atom": 13.5, "centre_eV": -0.72, "lower_mark_eV": -1.1, "upper_mark_eV": -0.3}, "Fe 3d": {"electrons_per_atom": 6.8, "centre_eV": -2.59, "lower_mark_eV": -4.4, "upper_mark_eV": -0.7}, "Si 3p": {"electrons_per_atom": 3.1, "centre_eV": -3.35, "lower_mark_eV": -6.2, "upper_mark_eV": -1.0}}, "states_at_the_fermi_level_per_eV_per_atom": 0.87, "mean_states_per_eV_per_atom_in_ranges_from_the_fermi_level": {"−1.5 to 0 eV": 2.46, "−0.3 to 0 eV": 1.31, "0 to 0.3 eV": 0.54, "0 to 1.5 eV": 0.68}, "shares_at_the_fermi_level_percent": {"Yb 4f": 59, "Fe 3d": 22, "Si 3p": 10, "Yb 5d": 6, "the rest": 3}, "states_at_the_fermi_level_per_eV_per_atom_of_its_element": {"Yb 5d": 0.28, "Yb 4f": 2.55, "Fe 3d": 0.48, "Si 3p": 0.22}}, "ground_state": {"method": "r²SCAN", "program": "our DFT code", "energy_above_hull_meV_per_atom": 0, "magnetic_order": "ferromagnetic"}, "notes_on_the_results": {"notes": ["Within 1.5 eV of the Fermi level the density of states, per eV and atom and averaged over about 0.1 eV, is highest (6.86) at −0.80 eV. It stays above half of that from −0.93 to −0.68 eV. Within 1.5 eV of the Fermi level it is lowest (0.35) at +0.25 eV.", "The remaining notes are on the crystal's structure and ground state.", "Spin–orbit coupling takes the ground state's density of states at the Fermi level from 0.87 to 1.45 per eV per atom. So large a change may come from a sharp peak, and is then unreliable."]}, "run_times": {"this_property": ["Our DFT code, r²SCAN single point with density of states (5 atoms, 10×10×10 k-mesh, 18×18×18 k-mesh for the density of states, spin-polarised): 43 s on 16 vCPUs (AMD EPYC)."]}}